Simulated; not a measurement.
{"formula": "CuHfSnS4", "space_group": "Imma", "property": "Bader charges", "method": {"name": "r²SCAN, with Bader's analysis of the density", "program": "our DFT code", "known_error": "In our tests on over 100 crystals, our DFT code's and VASP's mean charges of an element differed by 0.01 e in the median, and by about 0.3 e at most, in perchlorates, where our DFT code's match a calculation with all the electrons."}, "notes": ["Sites are numbered by element in the order of the structure's list, and are given only where an element's atoms differ by 0.05 e or more.", "A Bader charge is not an oxidation state: in a salt it's usually smaller, and in an alloy it also counts how the atoms share the space.", "Our own script averages the atoms' charges, and gives any maximum of the density on a bond between two like atoms of a non-metal or metalloid to those atoms.", "Electrons between the atoms, as in an electride, count as an atom's unless the density has a maximum there.", "The values leave out spin–orbit coupling."], "values": {"mean_charges_e": {"Cu": 0.62, "Hf": 2.19, "Sn": 1.4, "S": -1.05}, "charges_of_unlike_sites_e": {"S1": -1.1, "S2": -1.0}, "mean_basin_volumes_Å3": {"Cu": 14.8, "Hf": 12.5, "Sn": 16.8, "S": 25.7}}, "structure": {"cell": {"a": 7.352, "b": 7.432, "c": 10.743}, "sites": [["Cu", "4e", 0, 0.25, 0.6237], ["Hf", "4c", 0.25, 0.25, 0.25], ["Sn", "4a", 0, 0, 0], ["S", "8h", 0, 0.0085, 0.249], ["S", "8i", 0.2415, 0.25, 0.4856]], "relaxed_in": "r²SCAN", "starting_structure": "a calculated one from the Alexandria database"}, "ground_state": {"method": "r²SCAN", "program": "our DFT code", "energy_above_hull_meV_per_atom": 61, "magnetic_order": "none"}, "run_times": {"this_property": ["Our DFT code, r²SCAN single point with Bader charges (14 atoms, 300 k-points): 14 s on 16 vCPUs (AMD EPYC)."]}}